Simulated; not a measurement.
{"formula": "FeSn2F6", "space_group": "P-1", "property": "relaxed structure and formation energy", "method": {"name": "r²SCAN+U+rVV10 (U = 2.5 eV on Fe)", "program": "dft", "known_error": "On oxides and halides with a U in our tests, it missed measured formation enthalpies by 0.03 eV per atom and volumes by 2% on average; but in 131 F-rich crystals, r²SCAN+rVV10, mostly without a U, made every volume smaller than the measured one, by 6% on average. Its competing phases and elements may have used one too. Put on one zero, their energies agreed within 0.13 meV per atom in nine of ten, but about one magnetic run in fifty ended in another state."}, "notes": ["A learned potential took the relaxation's first steps, and DFT finished it. No distortion of lower symmetry was looked for, except any that an order of spins or orbitals brings, so the crystal may be unstable against one.", "The values with spin–orbit coupling rest on a further run, with no atom moved and the spins started along c. All the others leave it out.", "The hull is built from a list of measured and predicted phases of these elements, in the same method. Most of those were relaxed by a learned potential and then loosely by DFT, which in a few left the potential's cell as it was.", "The energies of the metals with a U, and of O₂, F₂ and Cl₂, each have a shift that is fitted to measured formation enthalpies.", "In our tests on fluorides of Cr and Co, the method favoured the metal's higher valence by about 0.2 eV per metal atom, which bears on the energy above the hull.", "A label such as F1 counts that element's sites, in the structure's order.", "The formation energy is relative to Fe's fitted energy, grey Sn and F₂'s fitted energy.", "Its gap is called direct or indirect in the zone of the magnetic cell, which is twice as large as the crystal's primitive cell and folds its bands.", "In our tests on five chlorides and bromides, the gap in r²SCAN with a U was up to 1.5 eV too narrow. We have tested no fluoride, whose gap may be several eV too narrow.", "r²SCAN+U+rVV10 can choose the wrong magnetic order, or give one to a crystal that really has none."], "caution": "Some of these results are doubtful; see the notes after them.", "values": {"formation_energy_eV_per_atom": -2.379, "energy_above_hull_meV_per_atom": 85, "band_gap_eV": 3.26, "gap_is_direct": false, "least_direct_gap_eV": 3.28, "density_g_per_cm3": 5.16, "volume_Å3_per_atom": 14.57, "magnetic_order": "antiferromagnetic", "kind_of_order_is_decided_in_this_method": true, "net_moment_μB_per_formula_unit": 0.0, "formation_energy_with_spin_orbit_eV_per_atom": -2.37, "band_gap_with_spin_orbit_eV": 3.24, "dimensions_of_bonding": 2, "is_polar": false, "nearest_neighbours_Å": {"Fe–F": 2.02, "Sn–F": 2.21}, "neighbours": {"Fe": "6 F (2 at 2.02, 2 at 2.15 and 2 at 2.16 Å)", "Sn": "6 F at 2.21 to 2.68 Å [3 more F at 3.13 to 3.15 Å]", "F1": "1 Fe at 2.15 Å and 2 Sn at 2.21 and 2.57 Å", "F2": "1 Fe at 2.02 Å and 2 Sn at 2.29 and 2.68 Å", "F3": "1 Fe at 2.16 Å and 2 Sn at 2.24 and 2.50 Å"}, "shortest_distances_of_other_pairs_Å": {"Fe–Sn": 3.49, "Sn–Sn": 3.66}, "lowest_mixture_of_other_formulas": [{"formula": "SnF2", "space_group": "Pbcn", "share_of_atoms": 0.667, "formation_energy_eV_per_atom": -2.426, "structure_is_from": "our own calculations"}, {"formula": "FeF2", "space_group": "P4_2/mnm", "share_of_atoms": 0.333, "formation_energy_eV_per_atom": -2.537, "structure_is_from": "the Materials Project"}], "energy_above_that_mixture_meV_per_atom": 85}, "structure": {"cell": {"a": 4.205, "b": 5.938, "c": 5.981, "alpha": 61.4, "beta": 90.04, "gamma": 89.73}, "sites": [["Fe", "1a", 0, 0, 0], ["Sn", "2i", 0.1612, 0.3372, 0.3306], ["F", "2i", 0.2021, 0.3699, 0.8879], ["F", "2i", 0.2054, 0.8896, 0.7634], ["F", "2i", 0.2007, 0.7378, 0.3666]], "relaxed_in": "r²SCAN+U+rVV10 (U = 2.5 eV on Fe)", "before_relaxation": {"source": "a calculated one from the Alexandria database", "space_group": "P-1", "cell": {"a": 4.351, "b": 6.08, "c": 6.088, "alpha": 60.74, "beta": 89.97, "gamma": 89.93}, "sites": [["Fe", "1a", 0, 0, 0], ["Sn", "2i", 0.1577, 0.3367, 0.3317], ["F", "2i", 0.2012, 0.3632, 0.8994], ["F", "2i", 0.2012, 0.9029, 0.7491], ["F", "2i", 0.2022, 0.7353, 0.3602]]}}, "notes_on_the_results": {"notes": ["Through its 6 F, Fe shares edges with 6 Sn. Through its 6 F, Sn shares edges with 3 Fe and 3 Sn.", "The strongest bonds, judged by their lengths, form layers, and the shortest contact between those is Sn–F at 3.13 Å.", "Another structure of this formula, one from Alexandria in space group P2_1/c, lies 34 meV per atom below the crystal. That structure has a formation energy of −2.412 eV per atom and 17.1 Å³ per atom, and is listed with 18 atoms in its primitive cell. On its own mesh of k-points, that structure's gap is 3.1 eV in r²SCAN+U+rVV10 (a full calculation may find another magnetic order, and a gap that differs by about 1 eV).", "The SnF₂ in the mixture lies 5 meV per atom below a measured form, which is in space group C2/c (COD 1523455).", "Occupations of the d shells' natural orbitals, out of 1 for each spin, with U = 2.5 eV on Fe: Fe, majority 1.00 × 4, 0.99 and minority 0.98, 0.10, 0.06, 0.03, 0.02.", "The electrons with a U may settle in several states, and this is the lowest that a search found in this cell."]}, "run_times": {"relaxation_and_ground_state": ["The learned potential PET-OMat, first guess at the structure, which DFT may not use (9 atoms): 8 s on 4 vCPUs (Intel Xeon).", "r²SCAN+U+rVV10 single point, 8 runs (9 atoms): from 8 s (72 k-points, light settings) to 29 s (80 k-points, spin-polarised) on 4 vCPUs (AMD EPYC), summing to 2.4 min.", "r²SCAN+U+rVV10 single point, 11 runs (spin-polarised, light settings): from 7 s to 12 s (both of those: 18 atoms, 36 k-points) on 16 vCPUs (AMD EPYC), summing to 1.8 min.", "r²SCAN+U+rVV10 search for the lowest filling of the orbitals, 2 runs (spin-polarised, light settings): 36 s (18 atoms, 12 k-points) and 54 s (9 atoms, 24 k-points) on 4 vCPUs (AMD EPYC).", "r²SCAN+U+rVV10 relaxation, 3 runs (spin-polarised): from 19 s (9 atoms, 300 k-points, 2 steps) to 25 s (18 atoms, 150 k-points, 2 steps) on 16 vCPUs (AMD EPYC), summing to 69 s.", "r²SCAN+U+rVV10 single point with band energies, 4 runs (18 atoms, spin-polarised): from 15 s (36 k-points, bands at 13 k-points) to 60 s (150 k-points, bands at 181 k-points) on 16 vCPUs (AMD EPYC), summing to 2.5 min.", "r²SCAN+U+rVV10+SOC single point with band energies (18 atoms, 36 k-points, bands at 13 k-points): 1.9 min on 16 vCPUs (AMD EPYC).", "Together these used 2.2 vCPU-hours."]}}